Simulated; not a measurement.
{"formula": "BaCo2Si2", "space_group": "I4/mmm", "property": "plasma frequency and Fermi velocity", "method": {"name": "r²SCAN", "program": "The DFT code and BoltzTraP2 26.3.1", "known_error": "In our tests on 28 metals, its plasma frequencies missed the measured ones by 13% in the median and were mostly too high, most of all in the magnets Fe and FeSn, at 1.7 and 2.6 times the measured."}, "notes": ["BoltzTraP2 interpolated the bands from 210 irreducible k-points. The sums over the Fermi surface are at 300 K, without spin–orbit coupling. The plasma frequency is Drude's, unscreened. All electrons are taken to have one mean free path λ, which isn't calculated. Correlations that make electrons heavier are left out.", "The remaining notes are on the crystal's structure and ground state.", "r²SCAN puts the magnetic metals Cr, Fe and Co too low in energy beside many of their compounds, so one that has been made can seem unstable, most of all where that element is among its competing phases."], "values": {"plasma_frequency_eV": 3.02, "rms_fermi_velocity_1e5_m_per_s": 4.72, "resistivity_times_mean_free_path_1e-16_ohm_m2": 26.2, "lowest_plasma_frequency_eV": 2.7, "highest_plasma_frequency_eV": 3.58, "resistivity_times_mean_free_path_along_best_axis_1e-16_ohm_m2": 20.4, "resistivity_times_mean_free_path_along_worst_axis_1e-16_ohm_m2": 30.4}, "structure": {"cell": {"a": 3.899, "c": 12.283}, "sites": [["Ba", "2a", 0, 0, 0], ["Co", "4d", 0, 0.5, 0.25], ["Si", "4e", 0, 0, 0.3376]], "relaxed_in": "r²SCAN", "starting_structure": "a calculated one from the Open Quantum Materials Database"}, "ground_state": {"method": "r²SCAN", "program": "dft", "energy_above_hull_meV_per_atom": 24, "magnetic_order": "none"}, "notes_on_the_results": {"notes": ["The plasma frequency is 2.70 eV in the ab plane and 3.58 along c, with a root mean square of 3.02. On their own k-mesh, these sums have 0.29 states per eV and atom at the Fermi level.", "The resistivity times λ is 30.4 × 10⁻¹⁶ Ω m² in the ab plane and 20.4 along c, with a harmonic mean of 26.2."]}, "run_times": {"this_property": ["r²SCAN single point with band energies, 3 runs (5 atoms, 512 k-points): from 11 s (bands at 87 k-points) to 18 s (bands at 320 k-points) on 4 vCPUs (AMD EPYC), summing to 44 s.", "BoltzTraP2, band interpolation and Boltzmann transport, 2 runs (5 atoms, 7 bands): 3 s (87 irreducible k-points) and 3 s (210 irreducible k-points) on 4 vCPUs (AMD EPYC).", "Together these used 3.3 vCPU-minutes."]}}